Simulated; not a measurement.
{"material": "amorphous SiO₂/largely crystalline HfO₂ with an oxide layer of 50% Ce and 50% Gd, at 10.9×10¹⁴ cations/cm²", "family": "thinner and thicker dipole layers between amorphous silica and largely crystalline hafnia", "design": {"dopant": "Ce", "codopant": "Gd", "share": 50, "cations": 12}, "added_cations_1e14_per_cm2": {"Ce": 5.44, "Gd": 5.44}, "method": "Learned potentials made this structure. NEP89 quenched the two films, and PET-MAD relaxed them, and then, with every mass set to 25 u, melted the middle of the stack at 5000 K, held it at 3200 K for 4.5 ps, cooled it to 1400 K in 9 ps and then to 100 K, and relaxed it. r²SCAN in VASP at 420 eV (PAW, Γ point, dipole correction) then relaxed it for up to 12 steps, towards 0.12 eV/Å. Atoms tagged 0 stayed where the potentials put them, and those tagged 2 moved as one body. A threshold shift is the vacuum step of a blank, which is the same stack with a layer of HfO₂, less this stack's. The learned potential is poor for open 4f shells, so it melted Y in place of Gd, and only the DFT relaxation tells the two apart. There Gd is trivalent, with its 4f electrons held in the core, so their levels are left out of the gap. Our DFT code has no PAW file of Eu, Gd or Yb with 4f in the core, so VASP calculated these cells. The undoped ones are our DFT code's. The blank's layer has as many cations as this one. What HSE06 adds to the blank is taken from a blank with eight. No cell was tested for whether bonds still join the silica to the hafnia.", "check_against_measurements": "At this dose the method failed its check. With La, Al and Y, mean shifts from the blank were 0.37 V off, where predicting no shift gives 0.29, though the three came out in the measured order. From the stack with no layer, which wasn't the check's zero, they were 0.20 V off. The measured values were interpolated or scaled from other doses, and the other elements and quantities are unchecked at this one. No measured shift was compared for Ce. Measured with Gd alone, in other stacks: about −0.35 V from a cap of unknown dose, though +0.11 V without the gate's silicon overlayer (Caraveo-Frescas et al., Applied Physics Letters, 2012).", "limits": "There is no silicon channel, gate metal or fixed charge, and the layer was put at the interface by hand. The potentials have no explicit long-range electrostatics. PET-MAD's energies favour large dipoles more than r²SCAN's do, so it probably exaggerates differences between layers. The slab's free faces can set its gap. The melt's height is fixed by an assumed volume for each oxide, which the added thickness mostly repeats.", "note": "This is one small glass. Its step scatters from glass to glass by 0.6 to 1.2 V, depending on the layer, so only the mean of many is a prediction. A state's shares are of its weight inside VASP's PAW spheres, and another division would give other shares.", "zero_of_the_shifts": "The blank only adds HfO₂ to HfO₂, which should shift nothing, yet its vacuum step lies 0.41 ± 0.05 V from that of the stack with no layer, for an unknown cause. So the zero of these shifts is unsure by about that much, and those from the blank were mostly more negative than the measured ones.", "threshold_shift_of_all_cells_V": {"mean": -0.702, "standard_error": 0.07, "cells": 125, "mean_from_the_stack_with_no_layer": -0.285}, "r2SCAN": {"vacuum_step_hafnia_less_silica_eV": -0.288, "slab_gap_eV": 0.766, "highest_filled_state_shares": {"O": 0.95, "Si": 0.0, "Hf": 0.05, "Ce": 0.0, "Gd": 0.0}, "lowest_empty_state_shares": {"O": 0.0, "Si": 0.0, "Hf": 0.0, "Ce": 1.0, "Gd": 0.0}, "threshold_shift_V": -1.49, "largest_force_left_eV_per_angstrom": 0.515, "dopants": {"Ce": {"effective_coordination_number": 5.1, "oxygen_bond_angstrom": 2.247, "share_of_its_oxygens_on_Si": 0.29, "share_of_its_oxygens_on_Hf": 0.42}, "Gd": {"effective_coordination_number": 5.28, "oxygen_bond_angstrom": 2.254, "share_of_its_oxygens_on_Si": 0.35, "share_of_its_oxygens_on_Hf": 0.52}}, "Si_O_Si_bridges": 41, "oxygens_on_one_Si": 14, "O_O_bonds": 0}, "structure_from_the_learned_potentials": {"cell_angstrom": [10.5, 10.5, 31.0], "elements": "O O O Si O O Si Si O O O O O O Si O O Si Si O O O Si O O Si Si Si Si O O O Si Si O O O O O O O O O Si O Si O O O O O O Si Si Si O Si O Si O Si O O Si O Si Si O O O O O O O Hf O O O Hf O O O Hf O O O O Hf Hf Hf O Hf Hf Hf O Hf Hf O Hf O Hf Hf O O O Hf Hf O O O O O Hf O O O Hf O O O Hf Hf O Hf O Hf Hf O O O O O O O O O Hf O O O O O O O Ce O O O O Gd Ce O O O Gd O Gd O Gd Gd O Ce Gd O O O O O Ce O O O O Ce Ce O O", "tags": "001010111011001110000110000011110101011110001100110011000111111100001100212122211211121222112121112111212212211112122212222121111112221122221212111111111111111111111111111111111", "positions_angstrom": [[1.993, 1.491, 8.973], [4.124, 2.274, 7.576], [10.035, 7.236, 12.038], [9.264, 4.665, 6.052], [9.014, 8.909, 10.125], [5.684, 2.677, 5.545], [4.66, 9.846, 9.675], [3.951, 3.967, 11.336], [8.272, 0.832, 10.417], [8.797, 4.752, 7.607], [4.7, 8.884, 15.752], [0.587, 5.844, 9.93], [2.145, 7.383, 8.036], [10.11, 0.345, 8.729], [6.489, 5.486, 10.751], [0.26, 4.904, 12.47], [3.417, 3.496, 9.882], [0.971, 0.713, 7.966], [4.201, 2.12, 5.97], [4.209, 0.537, 5.608], [8.827, 8.846, 6.062], [4.812, 2.761, 12.062], [8.726, 10.272, 9.304], [0.707, 1.694, 6.683], [6.186, 9.282, 6.041], [2.077, 8.446, 6.804], [9.853, 7.606, 6.372], [4.667, 9.713, 6.429], [4.47, 1.187, 12.166], [7.78, 8.389, 12.276], [2.198, 6.766, 11.723], [6.731, 4.637, 9.377], [0.854, 7.152, 9.001], [10.373, 3.43, 13.084], [7.365, 2.613, 7.676], [7.492, 2.636, 12.043], [4.688, 10.034, 8.018], [3.626, 8.665, 10.131], [8.021, 2.319, 16.105], [1.088, 8.364, 10.119], [4.249, 0.639, 10.626], [10.065, 7.369, 7.998], [2.804, 2.816, 5.398], [7.881, 3.848, 8.593], [6.119, 9.469, 10.287], [8.639, 2.285, 11.02], [1.689, 9.894, 7.408], [1.978, 3.761, 7.674], [2.848, 4.234, 12.464], [6.594, 7.026, 10.299], [3.549, 8.567, 6.128], [7.71, 10.076, 8.065], [2.392, 8.308, 11.138], [0.704, 6.146, 11.54], [2.926, 2.761, 8.543], [8.186, 3.61, 5.379], [1.425, 3.113, 6.289], [4.962, 5.19, 11.17], [6.402, 8.248, 11.341], [5.246, 8.029, 12.412], [0.697, 7.523, 16.361], [10.05, 2.36, 11.892], [5.663, 0.474, 13.036], [9.298, 8.706, 11.709], [9.304, 6.249, 5.635], [7.235, 2.443, 6.053], [7.643, 9.903, 6.454], [7.726, 0.898, 5.763], [8.858, 3.272, 9.752], [1.97, 6.623, 16.805], [0.268, 4.088, 5.718], [0.856, 7.983, 5.82], [8.287, 4.796, 25.569], [9.433, 8.238, 21.887], [1.743, 3.044, 25.193], [9.346, 6.543, 19.907], [8.285, 1.297, 25.564], [0.272, 10.045, 23.807], [9.658, 8.294, 24.094], [4.08, 1.214, 21.915], [9.394, 4.846, 21.971], [0.27, 3.046, 23.805], [5.472, 8.212, 20.248], [9.376, 3.036, 20.083], [6.913, 4.752, 21.684], [2.994, 10.052, 23.609], [4.145, 8.37, 21.916], [1.744, 10.045, 25.195], [1.744, 6.543, 25.188], [6.994, 6.544, 25.196], [6.624, 9.88, 19.953], [2.759, 3.053, 21.451], [4.41, 8.296, 24.091], [2.808, 10.043, 21.355], [3.038, 8.297, 25.561], [7.971, 10.016, 21.483], [7.976, 6.536, 21.499], [7.138, 5.144, 17.053], [6.99, 3.044, 25.193], [4.542, 4.827, 17.744], [0.07, 1.307, 20.188], [0.093, 4.744, 20.329], [0.595, 1.296, 25.621], [4.009, 6.607, 19.995], [3.038, 4.794, 25.559], [9.658, 1.295, 24.093], [4.514, 9.87, 17.544], [5.847, 8.298, 25.621], [5.52, 3.044, 23.803], [6.929, 1.332, 21.659], [9.422, 1.273, 21.953], [1.615, 1.249, 21.487], [0.873, 10.207, 17.341], [2.996, 6.546, 23.605], [0.05, 8.226, 17.811], [5.522, 6.546, 23.806], [4.405, 1.294, 24.093], [0.597, 4.797, 25.619], [1.569, 4.78, 21.777], [8.246, 10.045, 23.61], [6.993, 10.045, 25.193], [9.656, 4.795, 24.094], [8.288, 8.295, 25.567], [7.971, 3.033, 21.504], [0.597, 8.292, 25.62], [2.719, 6.509, 21.495], [0.151, 8.3, 20.163], [10.363, 4.69, 18.019], [1.408, 3.233, 19.799], [1.32, 9.992, 19.535], [5.321, 8.072, 18.092], [8.244, 6.545, 23.611], [0.272, 6.544, 23.799], [5.846, 4.795, 25.618], [6.871, 8.234, 21.828], [4.039, 9.893, 19.691], [4.409, 4.794, 24.089], [5.844, 1.294, 25.62], [2.991, 3.04, 23.606], [3.036, 1.296, 25.569], [4.075, 4.801, 21.972], [8.242, 3.048, 23.609], [1.615, 8.34, 21.551], [5.524, 10.046, 23.8], [2.358, 4.856, 18.046], [2.372, 9.206, 12.472], [9.921, 6.675, 15.779], [1.355, 6.4, 19.827], [9.401, 10.021, 20.028], [8.846, 6.221, 17.766], [8.448, 6.136, 13.776], [0.024, 1.407, 18.09], [1.066, 8.88, 15.552], [3.212, 1.008, 13.224], [7.025, 2.138, 13.995], [2.736, 0.026, 17.081], [1.056, 0.224, 13.677], [5.496, 1.065, 17.748], [4.29, 9.297, 13.724], [5.364, 4.846, 20.127], [5.357, 2.936, 15.127], [10.237, 2.767, 16.351], [5.42, 1.284, 20.092], [4.002, 3.074, 19.908], [9.119, 3.772, 14.096], [0.218, 0.795, 15.666], [9.988, 9.864, 12.542], [6.997, 6.797, 14.889], [6.336, 3.117, 17.271], [4.061, 5.555, 14.994], [6.724, 3.084, 19.484], [0.985, 2.7, 13.998], [1.999, 3.563, 16.394], [5.23, 6.603, 16.384], [3.336, 3.635, 14.489], [7.489, 5.353, 12.029], [6.747, 6.63, 19.836]]}, "structure_after_r2SCAN": {"cell_angstrom": [10.5, 10.5, 31.0], "elements": "O O O Si O O Si Si O O O O O O Si O O Si Si O O O Si O O Si Si Si Si O O O Si Si O O O O O O O O O Si O Si O O O O O O Si Si Si O Si O Si O Si O O Si O Si Si O O O O O O O Hf O O O Hf O O O Hf O O O O Hf Hf Hf O Hf Hf Hf O Hf Hf O Hf O Hf Hf O O O Hf Hf O O O O O Hf O O O Hf O O O Hf Hf O Hf O Hf Hf O O O O O O O O O Hf O O O O O O O Ce O O O O Gd Ce O O O Gd O Gd O Gd Gd O Ce Gd O O O O O Ce O O O O Ce Ce O O", "tags": "001010111011001110000110000011110101011110001100110011000111111100001100212122211211121222112121112111212212211112122212222121111112221122221212111111111111111111111111111111111", "positions_angstrom": [[1.993, 1.491, 8.973], [4.124, 2.274, 7.576], [9.974, 7.204, 11.976], [9.264, 4.665, 6.052], [8.939, 8.836, 10.056], [5.684, 2.677, 5.545], [4.632, 9.852, 9.653], [3.89, 3.961, 11.327], [8.257, 0.794, 10.393], [8.797, 4.752, 7.607], [4.645, 8.48, 15.59], [0.612, 5.83, 9.91], [2.145, 7.383, 8.036], [10.11, 0.345, 8.729], [6.394, 5.485, 10.72], [0.148, 4.898, 12.393], [3.426, 3.502, 9.856], [0.971, 0.713, 7.966], [4.201, 2.12, 5.97], [4.209, 0.537, 5.608], [8.827, 8.846, 6.062], [4.799, 2.767, 12.022], [8.73, 10.242, 9.285], [0.707, 1.694, 6.683], [6.186, 9.282, 6.041], [2.077, 8.446, 6.804], [9.853, 7.606, 6.372], [4.667, 9.713, 6.429], [4.438, 1.19, 12.081], [7.681, 8.284, 12.232], [2.149, 6.803, 11.738], [6.725, 4.611, 9.389], [0.854, 7.152, 9.001], [10.242, 3.455, 13.025], [7.365, 2.613, 7.676], [7.399, 2.736, 11.808], [4.688, 10.034, 8.018], [3.583, 8.675, 10.09], [7.974, 1.956, 15.844], [1.04, 8.373, 10.095], [4.194, 0.67, 10.546], [10.065, 7.369, 7.998], [2.804, 2.816, 5.398], [7.881, 3.848, 8.593], [6.068, 9.478, 10.314], [8.61, 2.269, 10.92], [1.689, 9.894, 7.408], [1.978, 3.761, 7.674], [2.706, 4.123, 12.383], [6.46, 7.022, 10.253], [3.549, 8.567, 6.128], [7.71, 10.076, 8.065], [2.349, 8.326, 11.091], [0.679, 6.141, 11.516], [2.926, 2.761, 8.543], [8.186, 3.61, 5.379], [1.425, 3.113, 6.289], [4.874, 5.202, 11.161], [6.279, 8.218, 11.332], [5.111, 8.004, 12.393], [0.731, 7.03, 16.122], [9.986, 2.283, 11.885], [5.59, 0.406, 12.931], [9.179, 8.633, 11.641], [9.304, 6.249, 5.635], [7.235, 2.443, 6.053], [7.643, 9.903, 6.454], [7.726, 0.898, 5.763], [8.933, 3.247, 9.676], [1.995, 6.113, 16.525], [0.268, 4.088, 5.718], [0.856, 7.983, 5.82], [7.988, 4.253, 25.188], [9.156, 7.704, 21.508], [1.444, 2.5, 24.812], [9.079, 6.047, 19.518], [7.986, 0.754, 25.184], [-0.027, 9.501, 23.427], [9.359, 7.75, 23.713], [3.76, 0.702, 21.566], [9.136, 4.328, 21.572], [-0.029, 2.502, 23.425], [5.2, 7.69, 19.988], [9.214, 2.483, 19.736], [6.697, 4.225, 21.387], [2.696, 9.508, 23.229], [3.834, 7.805, 21.556], [1.445, 9.501, 24.814], [1.445, 6.0, 24.808], [6.696, 6.0, 24.816], [6.339, 9.33, 19.616], [2.473, 2.568, 21.088], [4.111, 7.753, 23.711], [2.507, 9.541, 21.021], [2.739, 7.753, 25.18], [7.702, 9.472, 21.137], [7.732, 6.028, 21.157], [6.929, 4.651, 16.89], [6.692, 2.5, 24.813], [4.406, 4.32, 17.375], [-0.245, 0.682, 19.816], [-0.208, 4.261, 19.932], [0.296, 0.752, 25.24], [3.688, 6.024, 19.626], [2.739, 4.25, 25.179], [9.359, 0.751, 23.713], [4.367, 9.405, 17.352], [5.548, 7.755, 25.241], [5.221, 2.5, 23.423], [6.7, 0.795, 21.342], [9.156, 0.693, 21.571], [1.342, 0.788, 21.031], [0.799, 9.76, 16.96], [2.698, 6.002, 23.225], [-0.044, 7.711, 17.484], [5.224, 6.003, 23.426], [4.106, 0.75, 23.713], [0.298, 4.254, 25.238], [1.271, 4.262, 21.388], [7.947, 9.501, 23.23], [6.694, 9.501, 24.813], [9.357, 4.251, 23.713], [7.989, 7.751, 25.186], [7.755, 2.501, 21.146], [0.298, 7.748, 25.239], [2.417, 6.001, 21.162], [-0.095, 7.774, 19.806], [10.042, 4.224, 17.635], [1.247, 2.922, 19.31], [1.074, 9.472, 19.189], [5.054, 7.561, 17.873], [7.946, 6.001, 23.23], [-0.027, 6.0, 23.419], [5.547, 4.251, 25.238], [6.592, 7.718, 21.521], [3.77, 9.378, 19.402], [4.11, 4.251, 23.709], [5.545, 0.75, 25.239], [2.692, 2.497, 23.226], [2.738, 0.753, 25.188], [3.771, 4.267, 21.616], [7.943, 2.505, 23.229], [1.333, 7.831, 21.198], [5.225, 9.502, 23.42], [2.306, 4.414, 17.962], [2.269, 9.292, 12.357], [10.021, 6.186, 15.408], [1.077, 5.91, 19.486], [9.116, 9.456, 19.639], [8.634, 5.909, 17.318], [8.425, 6.119, 13.678], [-0.186, 0.861, 17.75], [1.118, 8.391, 15.358], [3.16, 1.093, 13.12], [7.03, 2.033, 13.784], [2.659, -0.333, 16.814], [0.911, 0.464, 13.223], [5.39, 0.568, 17.45], [4.125, 9.281, 13.721], [5.168, 4.327, 19.864], [5.275, 2.652, 14.941], [10.166, 2.423, 16.225], [5.16, 0.781, 19.828], [3.737, 2.593, 19.541], [8.943, 3.76, 13.951], [0.317, 0.467, 15.331], [9.797, 9.848, 12.419], [7.317, 6.726, 15.26], [6.191, 2.634, 17.046], [4.201, 5.318, 14.599], [6.544, 2.55, 19.247], [0.851, 2.758, 13.947], [1.927, 3.149, 16.245], [5.17, 6.213, 16.212], [3.236, 3.446, 14.444], [7.382, 5.374, 12.008], [6.462, 6.144, 19.554]]}, "run_times": ["melt and quench of 2 cells with the learned potential PET-MAD, 64 runs (177 atoms): 2,506 to 5,642 s each on 4 vCPUs (AMD EPYC, Intel Xeon).", "r²SCAN relaxation in VASP, 128 runs (177 atoms): 2,319 to 20,330 s each on 16 vCPUs (AMD EPYC, Intel Xeon).", "HSE06 single point in VASP, 4 runs (177 atoms): 1,984 to 5,320 s each on 16 vCPUs (AMD EPYC)."]}